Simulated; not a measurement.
{"film": "hydrogenated amorphous silicon carbide (SiC:H) with 42% H", "guest": "Al", "charge": "0", "method": "Plane-wave PAW DFT in our DFT code, at Γ, in fixed periodic cells with one added atom of the guest. Many starts were proposed by a learned potential, and r²SCAN found every structure here, with a cutoff of 330 eV, coarse grids and a held total spin. Energies are single points at those structures, with a free spin and the program's search for lower electronic states, in r²SCAN, r²SCAN+rVV10 and PBEsol at 570 eV, and in HSE06 and DD-PBE0 at 510 eV. (The cutoffs are smooth, and the program's warnings quote their upper ends, 10% higher.) Another method may prefer another site, spin or path than r²SCAN's. DD-PBE0 is PBE0 with 1/ε∞ of exact exchange, here 0.24. A full shell with a wide gap was tested for a magnetic state only in r²SCAN. There is no spin–orbit coupling, and no thermal or zero-point term. A cell's highest filled and lowest empty Kohn–Sham levels are given where they lie at the guest, shifted for its images, which can put them outside the gap.", "cells": "The film is modelled by 5 periodic cells, with no surface, which were chosen from 12 for a low energy and a wide gap. Each was built from chosen groups, with no dangling bond, by Wooten, Winer and Weaire's bond switching on our own rough springs, at a chosen 1.95 g/cm³, so its chemistry is assumed, and a deposited film has more defects. The learned potential PET-MAD-S 1.6 then relaxed each, with or without a brief anneal, and kept whichever of 70 or more local disturbances lowered it, and r²SCAN+rVV10 relaxed it to zero stress. This record uses 3 of them.", "check_against_measurements": "This film and charge haven't been checked. In the method's main check, which it missed, singly charged ions' barriers in SiO₂ and As₂Se₃ were about a quarter too low. Six looser comparisons were from 56% too low to 31% too high, and four disputed or doubtful measurements were missed by factors of 2 to 9.", "known_errors": "Cells' barriers scatter by a median 21% of their mean. A missed chain leaves a barrier too high, and a missed site too low. Searched twice as hard from another seed, 11 barriers under 2.8 eV moved by a mean of 7% (37% at worst). Higher ones are usually too high: 11 moved by a mean of 12% (39% at worst), mostly downwards. The RPA, at r²SCAN's structures, differed from 113 full shells' barriers by a mean of 4%, and VASP's r²SCAN from 14 barriers by 1%. In cells four times as large, 9 barriers at charge +1 moved by a mean of 1.4%, and 3 other saddles weren't found again. Real films have rarer and deeper traps, and other defects, than a few small cells do.", "film_alone": {"atoms_in_a_cell": {"Si": 40, "C": 44, "H": 60}, "density_g_per_cm3": 1.98, "r²SCAN_permittivity_at_Γ_as_a_median_of_three_cells": {"static": 5.76, "optical": 4.25}, "gap_at_Γ_eV": {"r²SCAN": 3.09, "r²SCAN+rVV10": 3.06, "PBEsol": 2.67, "HSE06": 3.7, "DD-PBE0": 4.37}}, "definitions": "A cell's barrier is the highest top on the lowest chain of hops found that takes the guest from its lowest site to a site at least 10 Å away, and counts from the lowest site. The search, in r²SCAN, pulled the guest from the low sites in many directions, ran elastic bands between some of them, converged the saddles that mattered, and relaxed to both sides of each. The other methods were run only at the first site and r²SCAN's one or two highest tops, so they can miss their own highest. It's that atom's own barrier, with no field and no other defect. The charge is the whole cell's, and the barrier has no correction for its images. The film's strain energy is that of its atoms as they stand, with the guest taken away, over the untouched film. Its lasting change compares the last site with the first, each emptied and relaxed. Two of the film's atoms count as bonded up to 0.33 Å over their covalent radii's sum, unless both are Si, Ge, B or P and they share two or more N, O or C neighbours. A bond is listed as broken or made only if their distance also changes by over 0.5 Å, and a metal's contacts with metals, Si or Ge aren't listed.", "this_charge's_mean_energy_over_the_stablest_at_mid-gap_eV": {"r²SCAN": 0.0, "HSE06": 0.0}, "mean_barrier_eV": {"r²SCAN": 2.95, "r²SCAN+rVV10": 2.9, "PBEsol": 2.59, "HSE06": 2.92, "DD-PBE0": 2.93}, "methods_spread_percent_of_r²SCAN's": 12, "methods_agree_on_the_cells'_order": true, "rates": {"about": "log₁₀ of the rate a second of such a move, from each method's mean barrier, with an assumed prefactor of 10¹³ a second, no field, and the film and the charge unchanged. An error of 0.2 eV is 1.5 powers of ten at 400 °C.", "100 °C": {"r²SCAN": -26.8, "r²SCAN+rVV10": -26.2, "PBEsol": -22.0, "HSE06": -26.4, "DD-PBE0": -26.6, "r²SCAN's_slowest_and_fastest_cells": [-31.0, -24.1]}, "400 °C": {"r²SCAN": -9.1, "r²SCAN+rVV10": -8.7, "PBEsol": -6.4, "HSE06": -8.9, "DD-PBE0": -8.9, "r²SCAN's_slowest_and_fastest_cells": [-11.4, -7.5]}}, "by_cell": {"cell 1": {"search": "13 paths that a learned potential proposed, 386 pulls (96 of them drawing together atoms of the film that had lost a bond) and 11 bands met 195 sites and 66 converged saddles, in 20,685 force calls, of which the last 7,282 gained little or nothing.", "barrier_eV": {"r²SCAN": 2.85, "r²SCAN+rVV10": 2.8, "PBEsol": 2.68, "HSE06": 2.95, "DD-PBE0": 2.95, "r²SCAN in VASP 6.6.1": 2.86}, "r²SCAN": {"lowest_site": {"film's_bonds_changed": {"broken": {"Si–C": 1, "C–H": 1}}, "neighbours_Å": "H 1.61, H 1.84, C 1.96, C 1.98, Si 2.91", "cell's_moment_μB": 1.0, "guest's_Hirshfeld_moment_μB": 0.12, "highest_filled_level": {"over_the_film's_valence_edge_eV": 0.48, "share_on_the_guest": 0.08}, "lowest_empty_level": {"over_the_film's_valence_edge_eV": 2.06, "share_on_the_guest": 0.11}, "film's_strain_energy_eV": 6.82, "atoms_within_3.6_Å_of_the_guest_xyz": "H -1.51 -0.44 0.35; H -1.12 0.94 -1.11; C 0.79 -1.18 -1.36; C 0.98 0.28 1.70; H 0.34 -2.14 -1.03; H -1.50 -1.41 1.94; Si 0.79 -1.46 2.34; H 1.13 -2.38 1.24; Si 1.63 2.02 -1.33; Si -0.31 -0.95 -2.86; H -1.32 1.59 2.23; H -1.06 2.84 0.16; Si 2.77 0.57 1.18; Si -1.03 1.83 -2.32; Si 0.01 1.38 2.86; H -1.70 -1.33 -2.45; Si 2.62 -1.63 -1.41; C 2.61 2.22 0.26; C -1.05 -1.91 2.82"}, "highest_top": {"distance_from_the_lowest_site_Å": 8.2, "film's_bonds_changed_since_then": {"broken": {"C–H": 2}, "made": {"Si–C": 1, "C–H": 1}}, "neighbours_Å": "H 1.55, H 1.65, C 1.90", "cell's_moment_μB": 1.0, "guest's_Hirshfeld_moment_μB": 0.29, "highest_filled_level": {"over_the_film's_valence_edge_eV": 0.73, "share_on_the_guest": 0.17}, "lowest_empty_level": {"over_the_film's_valence_edge_eV": 2.06, "share_on_the_guest": 0.16}, "film's_strain_energy_eV": 7.37, "atoms_within_3.6_Å_of_the_guest_xyz": "H 0.98 -1.02 -0.64; H -0.29 1.57 -0.41; C -1.71 0.57 -0.58; H 1.00 -0.95 1.82; H 1.76 1.38 -1.33; H -1.57 2.30 1.50; H 1.79 -2.62 -0.24; Si -2.46 2.00 0.35; H -1.45 -2.79 -0.81; H 0.15 -1.41 -2.93; H 2.05 -1.40 -2.20; Si -2.33 0.59 -2.34; H 1.63 1.23 2.74; H -0.96 -2.83 1.77"}, "hops": [{"top_eV": 2.71, "neighbours_at_the_top_Å": "H 1.65, H 1.94", "next_site_eV": 0.54, "neighbours_there_Å": "H 1.58, H 1.89, C 2.04", "guest_moves_Å": 2.8, "film's_largest_move_Å": 2.2, "lesser_sites_passed": 6}, {"top_eV": 2.43, "neighbours_at_the_top_Å": "H 1.82, Si 2.59", "next_site_eV": 0.78, "neighbours_there_Å": "H 1.84, C 1.98, Si 2.41", "guest_moves_Å": 4.5, "film's_largest_move_Å": 2.3, "lesser_sites_passed": 1}, {"top_eV": 2.68, "neighbours_at_the_top_Å": "H 1.57, H 1.89, C 1.95, H 2.00, H 2.02", "next_site_eV": 1.13, "neighbours_there_Å": "H 1.59, H 1.85, C 1.97, H 2.06", "guest_moves_Å": 3.2, "film's_largest_move_Å": 2.4, "lesser_sites_passed": 6}, {"top_eV": 2.84, "neighbours_at_the_top_Å": "H 1.68, H 1.94, C 2.24", "next_site_eV": 0.73, "neighbours_there_Å": "H 1.60, H 1.92, C 1.94", "guest_moves_Å": 2.4, "film's_largest_move_Å": 2.9, "lesser_sites_passed": 5}, {"top_eV": 2.85, "neighbours_at_the_top_Å": "H 1.55, H 1.65, C 1.90", "next_site_eV": 0.55, "neighbours_there_Å": "H 1.61, C 2.02, H 2.06", "guest_moves_Å": 4.8, "film's_largest_move_Å": 2.8, "lesser_sites_passed": 9}, {"top_eV": 2.55, "neighbours_at_the_top_Å": "H 1.68, H 1.91, H 1.95", "next_site_eV": 0.78, "neighbours_there_Å": "H 1.84, C 1.98, Si 2.41", "guest_moves_Å": 4.7, "film's_largest_move_Å": 2.3, "lesser_sites_passed": 4}], "film's_bonds_changed_at_the_end": {"broken": {"Si–C": 1}, "made": {"Si–C": 1, "C–H": 1}}, "lasting_change_in_the_film_eV": 0.0}}, "cell 2": {"search": "7 paths that a learned potential proposed, 500 pulls (125 of them drawing together atoms of the film that had lost a bond) and 10 bands met 234 sites and 71 converged saddles, in 25,183 force calls, of which the last 7,397 gained little or nothing.", "barrier_eV": {"r²SCAN": 3.25, "r²SCAN+rVV10": 3.16, "PBEsol": 2.84, "HSE06": 3.17, "DD-PBE0": 3.18}, "r²SCAN": {"lowest_site": {"film's_bonds_changed": {"broken": {"Si–C": 3}, "made": {"Si–Si": 1}}, "neighbours_Å": "C 1.95, C 1.97, C 1.98", "cell's_moment_μB": 1.0, "guest's_Hirshfeld_moment_μB": 0.03, "film's_strain_energy_eV": 4.57, "atoms_within_3.6_Å_of_the_guest_xyz": "C 0.51 0.39 1.85; C -1.28 0.93 -1.17; C 1.48 -1.01 -0.84; H -1.96 -0.97 0.39; H 1.62 -1.89 -0.20; Si 0.30 1.51 -1.99; Si -0.15 -1.31 2.28; C -1.73 -1.74 1.15; Si -0.54 1.91 1.97; H -1.87 1.71 1.35; Si 0.84 -1.39 -2.54; Si 1.58 2.60 -0.40; Si -2.02 -0.22 -2.42; Si 3.11 0.00 -0.70; Si 2.29 1.04 2.05; C 2.91 1.57 0.36; C -0.95 -1.78 -2.73; C 1.00 0.34 -3.28; C 0.44 3.29 1.10; H 2.21 -1.94 2.02"}, "highest_top": {"distance_from_the_lowest_site_Å": 6.8, "film's_bonds_changed_since_then": {"broken": {"Si–Si": 1}, "made": {"Si–C": 3}}, "neighbours_Å": "H 1.86", "cell's_moment_μB": 1.0, "guest's_Hirshfeld_moment_μB": 0.49, "film's_strain_energy_eV": 0.72, "atoms_within_3.6_Å_of_the_guest_xyz": "H -1.12 -0.45 -1.42; H -1.92 0.50 0.79; H 1.14 -1.68 1.24; H 1.00 2.60 0.06; H 0.71 -2.18 -1.84; C 1.90 -2.25 0.70; Si -1.99 0.52 -2.23; H 2.96 0.08 1.00; H -2.71 -1.60 0.53; C -2.08 2.13 -1.29; Si -2.78 1.69 0.39; H 1.33 2.04 2.21; H -0.04 1.44 3.11; Si 1.30 -3.08 -0.81; C 0.36 3.48 0.09"}, "hops": [{"top_eV": 2.55, "neighbours_at_the_top_Å": "C 1.87, H 1.92, C 2.01, Si 2.37, Si 2.41, Si 2.86", "next_site_eV": 0.13, "neighbours_there_Å": "H 1.87, C 1.97, C 1.99, C 2.21, Si 2.46", "guest_moves_Å": 1.4, "film's_largest_move_Å": 1.8}, {"top_eV": 1.97, "top_is": "the highest point of a pull or a band, as no saddle converged", "neighbours_at_the_top_Å": "H 1.77, C 1.89, C 2.06, H 2.10, C 2.18, Si 2.29", "next_site_eV": 1.44, "neighbours_there_Å": "H 1.70, C 1.95, H 2.02", "guest_moves_Å": 1.2, "film's_largest_move_Å": 1.3}, {"top_eV": 3.18, "neighbours_at_the_top_Å": "H 1.88, H 1.91, C 2.14", "next_site_eV": 0.92, "neighbours_there_Å": "H 1.62, C 2.02, C 2.03, Si 2.47", "guest_moves_Å": 0.3, "film's_largest_move_Å": 1.9, "lesser_sites_passed": 3}, {"top_eV": 1.96, "neighbours_at_the_top_Å": "H 1.61, H 2.03, C 2.08, H 2.09, Si 2.52, Si 2.83", "next_site_eV": 0.93, "neighbours_there_Å": "H 1.60, C 2.01, C 2.04, Si 2.49", "guest_moves_Å": 0.2, "film's_largest_move_Å": 2.2, "lesser_sites_passed": 1}, {"top_eV": 2.05, "neighbours_at_the_top_Å": "H 1.61, C 2.00, Si 2.46, Si 2.62", "next_site_eV": 1.4, "neighbours_there_Å": "H 1.94, C 1.98, Si 2.41", "guest_moves_Å": 1.1, "film's_largest_move_Å": 2.1, "lesser_sites_passed": 1}, {"top_eV": 3.25, "neighbours_at_the_top_Å": "H 1.86", "next_site_eV": 2.57, "neighbours_there_Å": "H 1.91, H 1.98, C 2.08, Si 2.38", "guest_moves_Å": 8.8, "film's_largest_move_Å": 2.1, "lesser_sites_passed": 9}], "film's_bonds_changed_at_the_end": {"broken": {"Si–C": 1, "Si–Si": 1}, "made": {"Si–C": 3}}, "lasting_change_in_the_film_eV": -0.63}}, "cell 3": {"search": "10 paths that a learned potential proposed, 294 pulls and 14 bands met 186 sites and 50 converged saddles, in 17,717 force calls, of which the last 3,540 gained little or nothing.", "barrier_eV": {"r²SCAN": 2.74, "r²SCAN+rVV10": 2.74, "PBEsol": 2.25, "HSE06": 2.65, "DD-PBE0": 2.66}, "r²SCAN": {"lowest_site": {"film's_bonds_changed": {"broken": {"Si–C": 2}}, "neighbours_Å": "C 1.93, C 1.95, Si 2.39", "cell's_moment_μB": 1.0, "guest's_Hirshfeld_moment_μB": 0.16, "lowest_empty_level": {"over_the_film's_valence_edge_eV": 1.4, "share_on_the_guest": 0.16}, "film's_strain_energy_eV": 4.32, "atoms_within_3.6_Å_of_the_guest_xyz": "C -1.87 -0.33 -0.33; C 1.07 0.02 1.63; Si 0.87 2.10 -0.73; Si -1.49 -2.09 -0.46; Si 2.66 0.27 0.71; H -0.11 -0.22 -2.83; H 2.71 -0.83 -0.29; Si -2.78 0.20 1.18; Si 1.06 1.81 2.22; Si -2.32 0.46 -1.95; H 1.27 -2.84 0.09; C 0.28 3.07 0.92; C 2.66 1.86 -0.27; C -0.89 0.49 -3.16; C -2.09 -0.63 2.77; Si 1.33 -1.09 3.09"}, "highest_top": {"distance_from_the_lowest_site_Å": 1.8, "film's_bonds_changed_since_then": {"made": {"Si–C": 1}}, "neighbours_Å": "C 1.91, C 2.01, Si 2.15, Si 2.29", "cell's_moment_μB": 1.0, "guest's_Hirshfeld_moment_μB": 0.3, "film's_strain_energy_eV": 3.68, "atoms_within_3.6_Å_of_the_guest_xyz": "C -1.07 -1.26 0.96; C -0.43 -0.55 -1.88; Si 1.59 1.33 0.57; Si -1.99 -0.98 -0.60; H -1.84 1.42 -0.98; H 0.11 -1.45 -2.14; Si 0.45 -2.15 1.46; C -2.58 0.82 -0.43; H 1.30 -2.42 0.26; Si 0.71 1.04 -2.52; H -1.15 -0.37 -2.69; C 1.80 2.00 -1.25; C 0.99 2.10 2.25; Si -2.06 -0.85 2.44; C 1.60 -1.17 2.75; C 3.30 0.82 1.01; Si -2.81 1.85 1.18"}, "hops": [{"top_eV": 1.63, "neighbours_at_the_top_Å": "C 1.95, C 2.05, C 2.11, Si 2.29, Si 2.53", "next_site_eV": 0.38, "neighbours_there_Å": "C 1.94, C 1.94, Si 2.30", "guest_moves_Å": 2.0, "film's_largest_move_Å": 3.0}, {"top_eV": 2.74, "neighbours_at_the_top_Å": "C 1.91, C 2.01, Si 2.15, Si 2.29", "next_site_eV": 1.91, "neighbours_there_Å": "H 1.88, C 2.10, C 2.10, Si 2.36, Si 2.49", "guest_moves_Å": 2.5, "film's_largest_move_Å": 1.2}, {"top_eV": 2.72, "neighbours_at_the_top_Å": "H 1.98, H 1.99", "next_site_eV": 2.08, "neighbours_there_Å": "H 2.06", "guest_moves_Å": 4.4, "film's_largest_move_Å": 1.5, "lesser_sites_passed": 1}, {"top_eV": 2.38, "neighbours_at_the_top_Å": "none (the nearest is H at 2.35)", "next_site_eV": 1.79, "neighbours_there_Å": "H 1.88", "guest_moves_Å": 5.8, "film's_largest_move_Å": 1.1, "lesser_sites_passed": 1}], "film's_bonds_changed_at_the_end": {"made": {"Si–C": 2}}, "lasting_change_in_the_film_eV": 0.0}}}, "run_times": ["further relaxations at one charge, in r²SCAN at the searches' cutoff, in our DFT code, 3 runs (145 atoms): 92 to 120 s each on one H200.", "a stretch of the search for hops, in r²SCAN at the searches' cutoff, in our DFT code, 8 runs (145 atoms): 516 to 2,125 s each on one H200.", "searches for saddles and their ends with a learned potential, and not DFT, 6 runs (145 atoms): 259 to 775 s each on one shared H100.", "saddles from proposed paths, in r²SCAN at the searches' cutoff, in our DFT code, 3 runs (145 atoms): 360 to 429 s each on one H200.", "single points in r²SCAN, with the search for lower states, in our DFT code, 10 runs (144 to 145 atoms): 94 to 525 s each on 8 vCPUs (AMD EPYC).", "single points in r²SCAN, then r²SCAN+rVV10, then PBEsol, with the search for lower states, in our DFT code, 9 runs (145 atoms): 137 to 291 s each on 8 vCPUs (AMD EPYC).", "single points in HSE06, then DD-PBE0, with the search for lower states, in our DFT code, 9 runs (145 atoms): 19 to 41 s each on one H200.", "relaxations of the film with the guest taken out, in r²SCAN at the searches' cutoff, in our DFT code, 3 runs (144 atoms): 226 to 289 s each on 4 vCPUs (AMD EPYC)."]}